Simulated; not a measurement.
{"formula": "Sc3InS6", "space_group": "R3", "property": "elastic stiffness", "method": {"name": "r²SCAN, from the stresses under strains of about 1% with the atoms relaxed, at 0 K", "program": "dft", "known_error": "In our tests of r²SCAN on semiconductors and insulators without moments, the bulk modulus was typically 6% from the measured one (167 crystals), and the shear modulus 4%, mostly too high (57)."}, "notes": ["The constants are the independent ones, in Voigt's notation, with x along a and y in the plane of a and b.", "The first three moduli are a polycrystal's, as Hill's means of Reuss's and Voigt's bounds, and they give the sound speeds and the Debye temperature. The hydrostatic bulk modulus is a single crystal's, in the limit of zero pressure. The minimum conductivity is Cahill's estimate of what vibrations alone would carry in the same solid fully disordered, at high temperature, and isn't the crystal's.", "An elastically stable crystal can still have unstable vibrations.", "The remaining notes are on the crystal's structure and ground state.", "The gap in r²SCAN is typically 20 to 30% too narrow, by our tests."], "structure": {"cell": {"a": 6.495, "c": 17.626}, "sites": [["Sc", "3a", 0, 0, 0], ["Sc", "3a", 0, 0, 0.1958], ["Sc", "3a", 0, 0, 0.5049], ["In", "3a", 0, 0, 0.7017], ["S", "9b", 0.0015, 0.69, 0.5972], ["S", "9b", 0.0107, 0.3102, 0.0975]], "relaxed_in": "r²SCAN", "starting_structure": "a calculated one from the Alexandria database"}, "values": {"bulk_modulus_GPa": 86.2, "shear_modulus_GPa": 34.7, "young_modulus_GPa": 91.9, "poisson_ratio": 0.32, "elastically_stable": true, "elastic_constants_GPa": {"C11": 132, "C12": 66.8, "C13": 61.8, "C33": 130, "C44": 37.1, "C14": -1.8, "C15": -3.8}, "density_g_per_cm3": 3.42, "hydrostatic_bulk_modulus_GPa": 86.2, "bulk_modulus_bounds_GPa": [86.2, 86.2], "shear_modulus_bounds_GPa": [34.5, 35.0], "universal_anisotropy_index": 0.08, "bulk_over_shear_modulus": 2.48, "young_moduli_along_x_y_z_GPa": [88.3, 88.3, 92.0], "linear_compressibilities_along_x_y_z_per_TPa": [3.75, 3.75, 4.12], "longitudinal_sound_speed_km_per_s": 6.22, "transverse_sound_speed_km_per_s": 3.19, "mean_sound_speed_km_per_s": 3.57, "debye_temperature_K": 383, "minimum_lattice_thermal_conductivity_W_per_m_K": 0.91}, "ground_state": {"method": "r²SCAN", "program": "dft", "energy_above_hull_meV_per_atom": 45, "magnetic_order": "none"}, "run_times": {"this_property": ["r²SCAN relaxation in a fixed cell for the elastic constants, 5 runs (10 atoms, 98 k-points): from 14 s (1 step) to 64 s (4 steps) on 4 vCPUs (Intel Xeon), summing to 4.0 min."]}}